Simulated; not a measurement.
{"material": "amorphous In₄₉W₁₉Sn₁₈Zn₁₄ oxide", "nominal_atomic_percent": {"In": 17.47, "O": 64.35, "Sn": 6.42, "W": 6.77, "Zn": 4.99}, "how_its_cells_were_made": "The learned potential PET-MAD-S 1.6 cooled 6 melts of about 103 atoms (starting temperature 3100 to 3500 K) at 68 to 76 K/ps, with its pressure corrected to DFT's, to 45% of their starting temperature, and then to 300 K in a few ps. VASP, in r²SCAN+rVV10 without spin, then relaxed each glass's atoms and volume at 0 K. Springs kept the hot anions from pairing. So fast a quench leaves more disorder than a real glass has, and the composition may really crystallise or unmix.", "cells": 6, "density": {"method": "The volume that VASP's r²SCAN+rVV10 gave after the learned potential's quench.", "known_error": "It was 4% from the measured density (root mean square) in 45 oxide glasses and dense films.", "g_per_cm3": 6.76}, "thermal_conductivity": {"method": "Calculated by the harmonic theory of Allen and Feldman, in r²SCAN+rVV10 without spin, by our plane-wave PAW DFT code. That relaxed each cell's atoms again at its volume, to 0.003 eV/Å, and found its force constants by perturbation theory, at 500 eV and Γ. They were interpolated to 4×4×4 wavevectors, with the long-ranged forces of the Born charges. A mode's diffusivity sums its couplings to the others by the heat flux, and we gave that sum's delta function a Gaussian's standard deviation of 0.93 to 1 meV, which is four spacings of the lower half of the modes. The modes have Bose–Einstein statistics, and the structure is frozen at every temperature. Anharmonicity, the long free paths of sound waves, any electrons' heat and a film's interfaces are left out.", "known_error": "It usually reads low, and it failed its check on films. For about 55 bulk oxide glasses at room temperature, it gave a median 0.8 of the measured value, and 0.65 to 1.1 for eight in ten. About a quarter of those were measured as diffusivities, which we multiplied by our own heat capacities. For 19 oxide and nitride films the median was 0.8 too, but that range was 0.5 to 1.6, and it predicted the changes between one laboratory's films no better than assuming none. In–Zn and In–Ga–Zn oxides read 0.45 to 0.75, and no oxide of Hf or Zr could be checked. Other temperatures are nearly unchecked, and the cold values can be much lower still, as Si₃N₄'s was at 100 K.", "numerical_tests": "In tests on three to fourteen oxide cells each, other k-points, a higher cutoff or HSE06 moved the value at 300 K by under 2%. Twice the atoms moved Al₂O₃'s by 2%, and SiO₂'s by −1 ± 8%. VASP's force constants, with our own sum, agreed within 3% in two cells.", "at_300_k_w_per_m_k": 0.695, "its_standard_error_over_the_cells": 0.01, "by_cell_at_300_k_w_per_m_k": {"1": 0.735, "2": 0.702, "3": 0.674, "4": 0.682, "5": 0.666, "6": 0.709}, "thermal_diffusivity_at_300_k_mm2_per_s": 0.288, "by_temperature_w_per_m_k": {"100 K": 0.402, "150 K": 0.52, "200 K": 0.6, "250 K": 0.656, "300 K": 0.695, "400 K": 0.744, "500 K": 0.771, "600 K": 0.787}}, "minimum_thermal_conductivity": {"method": "Cahill and Pohl's formula, for comparison, with the speeds of sound from Voigt's averages of VASP's r²SCAN+rVV10 elastic constants. For those a learned potential proposed how the ions follow a strain.", "known_error": "For about 75 oxides and nitrides, the value at 300 K was a median 1.0 times the measured one, and 0.7 to 1.6 for eight in ten. Such cells' Young's moduli average about a fifth under the measured ones, so the speeds are probably a tenth low.", "longitudinal_and_transverse_speeds_km_per_s": [4.58, 2.32], "at_300_k_w_per_m_k": 0.84, "at_high_temperature_w_per_m_k": 0.92}, "thermodynamics": {"method": "Our harmonic sums over the same r²SCAN+rVV10 modes of our DFT code, at constant volume.", "known_error": "They weren't checked against measurements. They leave out anharmonicity, expansion, the glass transition and the configurational entropy.", "heat_capacity_j_per_g_k": {"100 K": 0.165, "150 K": 0.235, "200 K": 0.288, "250 K": 0.328, "300 K": 0.357, "400 K": 0.394, "500 K": 0.416, "600 K": 0.429}, "vibrational_entropy_at_300_k_j_per_k_and_mole_of_atoms": 21.8, "zero_point_energy_mev_per_atom": 65.5}, "vibrations": {"method": "Our sums over the same harmonic r²SCAN+rVV10 modes and Allen–Feldman diffusivities of our DFT code, with the cells pooled. A participation ratio is 1 where all atoms share a mode's energy equally.", "known_error": "They weren't checked against measurements. In four cells of various glasses, VASP's wavenumbers agreed within about 5 cm⁻¹ (root mean square). So small a cell describes the lowest band poorly, and overstates a localised mode's participation ratio.", "columns": ["per cent of the modes", "their mean diffusivity in mm²/s", "per cent of the conductivity at 300 K", "their mean participation ratio at Γ", "per cent of the infrared intensity at Γ, by the Born charges of every cell"], "by_wavenumber_per_cm": {"0 to 100": [12.2, 0.477, 26.0, 0.27, 1.6], "100 to 200": [21.3, 0.352, 32.5, 0.35, 6.9], "200 to 300": [16.4, 0.238, 15.8, 0.37, 12.7], "300 to 400": [12.5, 0.2, 9.0, 0.28, 16.2], "400 to 500": [10.8, 0.2, 6.7, 0.22, 16.7], "500 to 600": [9.7, 0.189, 4.8, 0.18, 16.5], "600 to 700": [7.8, 0.204, 3.4, 0.15, 13.2], "700 to 800": [4.7, 0.166, 1.3, 0.11, 8.7], "800 to 900": [2.6, 0.094, 0.3, 0.06, 5.2], "900 to 1000": [1.7, 0.027, 0.1, 0.03, 2.1], "1000 to 1100": [0.2, 0.004, 0.0, 0.02, 0.2]}}, "dielectric_response": {"method": "Perturbation theory in r²SCAN+rVV10 by our DFT code, on a shifted 2×2×2 mesh, with the ions' part from the harmonic modes at Γ. One soft mode can dominate that part in a cell, so these are medians over every cell.", "known_error": "These weren't themselves checked against measurements. In 356 oxide cells both constants were a median 2% above those of a method in VASP, whose static constant erred by about 25% against measured oxides. That one was 1.6 to 1.8 times too high for five of nine films with much La or Zr, and only 0.4 to 0.6 of the four highest measured constants, those of Nb₂O₅, SrTa₂O₆, LaLuO₃ and a bismuth borate.", "electronic_dielectric_constant": 4.26, "static_dielectric_constant": 17.1, "mean_born_charges_e": {"In": 3.42, "O": -2.11, "Sn": 4.22, "W": 5.58, "Zn": 2.26}}, "run_times": ["r²SCAN+rVV10 relaxation, perturbation theory with a field and Allen–Feldman sums in our DFT code, 6 runs (101 to 104 atoms): 638 to 803 s each on 16 vCPUs (AMD EPYC)."]}